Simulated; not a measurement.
{"what": "The passage of one Hf atom through monolayer h-BN with a divacancy.", "series": ["Metals through monolayer h-BN with a divacancy (the metal changes)", "Hf through openings in monolayer h-BN (the opening changes)", "Hf through sheets with a divacancy (the sheet changes)"], "method": "Plane-wave PAW DFT in our DFT code, with a smooth cutoff about 510 eV, Gaussian smearing of 0.01 eV, a dipole correction and a search for lower electronic states at each minimum and top. Structures, and every value that names no other method, are from r²SCAN+rVV10 on Γ alone, at its own lattice constant. The values of HSE06+rVV10, rev-vdW-DF2, RPBE are single points at those structures, and not their own minima or saddles. HSE06's rVV10 has our DFT code's own fitted damping. RPBE has no dispersion. The periodic cell is neutral, with one guest, and the sheet free-standing, with no substrate, metal film or field. Energies are static, with no zero-point or thermal terms, and with collinear spin and no spin–orbit coupling.", "search": "The learned potential PET-MAD-S 1.6 proposed the structures: it dropped the atom on up to ten spots of each face (or of one, where they're alike) and put it at 16 random places in the sheet, all within 2.5 Å of the defect's middle, and relaxed 13 ways through, of which 1 had its minima relaxed in DFT. The minima and tops given here were then relaxed in r²SCAN+rVV10, with every atom free and the cell fixed, the tops by a climbing elastic band. The atom was also dropped into the widest channel in r²SCAN+rVV10 itself. The path is the lowest over all those hops, which may be joined through copies by symmetry. Hops that looked far lower than the highest weren't climbed. No path was tried on which the atom stays behind in place of one of the sheet's, so a lower route may exist.", "lab_check": "The barriers are unchecked, as we found no measured one for a metal's passage through a known opening. Against related measurements, mostly on supported sheets or bulk crystals, r²SCAN+rVV10 missed two of our marks. Taking a top under the free atom's energy plus 0.3 eV as passable, it gave 4 of 5 reported outcomes (3 of them inferred with DFT's help), but not the only one that was blocked, Au at bilayer silica. For K on graphene it gave a binding 46% (0.46 eV) stronger, and a height just over 7% lower, than those on graphite, against marks of 25% and 7%. It met our marks on 6 bond lengths in graphene's holes (1.2% off on average; 4 are EXAFS fits of N-doped carbon powders) and on adatoms' sites and magnetism (5 of 6 right, but not Co's site).", "known_errors": "The search can miss a lower path or minimum. A second one, with other random starts and twice the effort, moved 5 of 58 random cases' barriers by over 0.1 eV: one down by 0.4 eV (53%), and four up by 8 to 14%. Another learned potential led DFT to a barrier over 0.1 eV lower in 2 of 27 (by 4 to 5%), and to such a deeper minimum in 1 of 28 (by 7% of its binding). Cells about twice as large moved 10 barriers by 0.05 eV on average (1.5% of their mean, but 45% of the smallest), and their binding energies by up to 7%, though the cases that depend most on the k-mesh weren't among them. In 4 cases VASP, on the same structures, differed by up to 0.02 eV in the barrier (at most 8%) and up to 0.13 eV in the binding energy (29% of that one).", "definitions": "A minimum counts if the guest has pulled none of the sheet's atoms from its place and lies within 3.3 Å of the defect's axis, or else only where no other was found. A landing is the lowest such one that an atom dropped from that side relaxed into, which can lie within the sheet, or at which the proposed paths stopped at over 0.5 Å from the middle on that side, if the way from there has the same top. A barrier is the path's top over that landing, so it leaves out the energy to get away again afterwards. The binding energy is the free atom's and the empty sheet's, less that of the deepest minimum that counts, which needn't lie on the path. A height is over the sheet's middle plane, as that lies about the atom. The solid metal is hcp Hf.", "empty_sheet": {"cell": "B35N35", "unstrained_lattice_constant_A": 2.499, "faces_are_alike": true, "widest_straight_channel_radius_to_the_nuclei_A": 1.9, "buckling_A": 0.02, "cell_moment_muB": {"r²SCAN+rVV10": 0.0, "HSE06+rVV10": 0.0, "rev-vdW-DF2": 0.0, "RPBE": 0.0}, "highest_filled_and_lowest_empty_level_from_the_upper_vacuum_eV": {"r²SCAN+rVV10": [-6.04, -4.43], "HSE06+rVV10": [-6.59, -4.02]}, "about": "This is the lowest form that was found from starts near the plain cut. One whose atoms have hopped to other sites could be lower.", "largest_move_as_the_opening_relaxed_A": 0.24}, "free_atom_moment_muB": {"r²SCAN+rVV10": 2.0, "HSE06+rVV10": 2.0, "rev-vdW-DF2": 2.0, "RPBE": 2.0}, "outcome": "In r²SCAN+rVV10 the opening holds the atom 8.8 eV more tightly than the perfect sheet does, so getting away costs more than passing.", "energies": {"barrier_from_above_eV": {"r²SCAN+rVV10": 1.1, "HSE06+rVV10": 1.13, "rev-vdW-DF2": 1.16, "RPBE": 1.23}, "binding_energy_eV": {"r²SCAN+rVV10": 9.7, "HSE06+rVV10": 9.77, "rev-vdW-DF2": 9.23, "RPBE": 8.45}, "top_over_the_free_atom_eV": {"r²SCAN+rVV10": -8.6, "HSE06+rVV10": -8.64, "rev-vdW-DF2": -8.08, "RPBE": -7.23}, "deepest_minimum_over_the_solid_metal_eV": {"r²SCAN+rVV10": -3.02}, "top_over_the_solid_metal_eV": {"r²SCAN+rVV10": -1.92}, "deepest_minimum_over_an_adatom_on_the_perfect_sheet_eV": {"r²SCAN+rVV10": -8.84, "HSE06+rVV10": -8.99, "rev-vdW-DF2": -8.46, "RPBE": -8.33}, "top_over_an_adatom_on_the_perfect_sheet_eV": {"r²SCAN+rVV10": -7.74, "HSE06+rVV10": -7.86, "rev-vdW-DF2": -7.31, "RPBE": -7.1}}, "agreement": {"barrier_from_above": "The 4 functionals span 0.13 eV (12% of r²SCAN+rVV10's value), and agree on the sign.", "binding_energy": "The 4 functionals span 1.32 eV (14% of r²SCAN+rVV10's value), and agree on the sign.", "top_over_the_free_atom": "The 4 functionals span 1.41 eV (16% of r²SCAN+rVV10's value), and agree on the sign."}, "rates": {"about": "log₁₀ of the passages a second of an atom at the upper landing, by Arrhenius's law with an assumed, and not calculated, attempt frequency of 10¹³ per second. It leaves out getting away on the far side, and the atom's leaving by easier ways.", "at_100_C": {"r²SCAN+rVV10": -1.9, "HSE06+rVV10": -2.3, "rev-vdW-DF2": -2.7, "RPBE": -3.6, "spread_in_decades": 1.8}, "at_400_C": {"r²SCAN+rVV10": 4.8, "HSE06+rVV10": 4.5, "rev-vdW-DF2": 4.3, "RPBE": 3.8, "spread_in_decades": 1.0}}, "landing_from_above": {"height_A": 1.14, "nearest_neighbours_A": {"N": [2.01, 2.01], "B": [2.42, 2.43]}, "guest_hirshfeld_moment_muB": 1.18, "guest_bader_charge_e": 1.61, "largest_move_of_a_sheet_atom_A": 0.56, "cell_moment_muB": {"r²SCAN+rVV10": 2.0, "HSE06+rVV10": 2.0, "rev-vdW-DF2": 2.0, "RPBE": 2.0}, "highest_filled_and_lowest_empty_level_from_the_upper_vacuum_eV": {"r²SCAN+rVV10": [-3.5, -2.77], "HSE06+rVV10": [-3.77, -2.63]}}, "top_of_the_path": {"height_A": 0.0, "nearest_neighbours_A": {"N": [1.97, 1.97], "B": [2.29, 2.29, 2.6, 2.6]}, "guest_hirshfeld_moment_muB": 1.09, "guest_bader_charge_e": 1.65, "largest_move_of_a_sheet_atom_A": 0.78, "cell_moment_muB": {"r²SCAN+rVV10": 2.0, "HSE06+rVV10": 2.0, "rev-vdW-DF2": 2.0, "RPBE": 2.0}, "highest_filled_and_lowest_empty_level_from_the_upper_vacuum_eV": {"r²SCAN+rVV10": [-3.83, -2.63], "HSE06+rVV10": [-4.07, -2.47]}, "energy_of_bending_the_sheet_alone_eV": 1.6}, "path": {"about": "From above to below, in r²SCAN+rVV10. Energies count from the landing from above, and the images' include the smearing's entropy.", "steps": [{"minimum_eV": 0.0, "height_A": 1.14, "nearest_neighbours_A": {"N": [2.01, 2.01], "B": [2.42, 2.43]}}, {"hop": "climbed", "top_eV": 1.1, "images_height_A": [1.14, 1.07, 0.92, 0.0, -1.0, -1.14], "images_eV": [0.0, 0.06, 0.3, 1.1, 0.22, 0.0], "images_cell_moment_muB": [2.0, 2.0, 0.0, 2.0, 0.0, 2.0]}, {"minimum_eV": 0.0, "height_A": -1.14, "nearest_neighbours_A": {"N": [2.01, 2.01], "B": [2.42, 2.43]}}], "crosses_this_far_from_the_axis_A": 0.4}, "structures": {"about": "Cartesian positions in Å, from r²SCAN+rVV10, of the guest and of 24 of the sheet's atoms about its way.", "cell": [[14.996, 0.0, 0.0], [-7.498, 12.987, 0.0], [0.0, 0.0, 14.0]], "empty": ["B -1.95 2.53 0.00", "N -0.71 1.88 0.00", "N -1.90 3.98 0.00", "B 1.90 -3.95 0.00", "B 0.79 -1.63 0.00", "N 1.93 -2.51 0.00", "B 1.81 0.13 0.00", "N 3.14 -0.41 0.00", "B 0.60 2.41 0.00", "N 1.81 1.63 0.00", "B -0.63 4.66 0.00", "N 0.61 3.90 0.00", "B 3.19 -1.84 0.00", "B 4.37 0.33 0.00", "B 3.07 2.43 0.00", "N -4.39 -0.34 0.00", "B -4.35 -1.78 0.00", "N -3.07 -2.48 0.00", "B -3.17 0.42 0.00", "N -1.98 -0.32 -0.01", "N -3.20 1.85 0.00", "B -0.57 -3.87 0.00", "B -1.79 -1.72 0.00", "N -0.51 -2.38 0.00"], "landing_from_above": ["Hf -0.27 0.15 1.43", "B -1.86 2.55 0.31", "N -0.59 1.92 0.54", "N -1.87 3.98 0.08", "B 1.87 -3.97 0.03", "B 0.62 -1.85 0.37", "N 1.87 -2.53 0.17", "B 1.91 0.38 0.39", "N 3.12 -0.35 0.17", "B 0.64 2.58 0.25", "N 1.89 1.83 0.21", "B -0.62 4.70 -0.02", "N 0.64 4.00 -0.01", "B 3.12 -1.80 0.13", "B 4.38 0.37 0.03", "B 3.14 2.54 0.02", "N -4.38 -0.37 0.07", "B -4.38 -1.81 -0.03", "N -3.14 -2.55 -0.02", "B -3.13 0.33 0.30", "N -1.96 -0.45 0.52", "N -3.11 1.79 0.28", "B -0.63 -3.99 0.01", "B -1.92 -1.84 0.23", "N -0.63 -2.55 0.20"], "top_of_the_path": ["Hf -0.37 0.21 0.00", "B -1.90 2.57 0.31", "N -0.66 2.00 0.77", "N -1.89 4.00 0.16", "B 1.90 -3.98 -0.02", "B 0.73 -1.80 0.09", "N 1.93 -2.55 0.05", "B 1.92 0.27 -0.09", "N 3.17 -0.39 -0.06", "B 0.60 2.58 0.44", "N 1.82 1.73 0.25", "B -0.63 4.71 0.18", "N 0.64 4.00 0.24", "B 3.17 -1.83 -0.01", "B 4.40 0.35 0.01", "B 3.10 2.49 0.15", "N -4.41 -0.36 -0.16", "B -4.39 -1.81 -0.18", "N -3.15 -2.55 -0.24", "B -3.18 0.36 -0.31", "N -2.06 -0.42 -0.76", "N -3.11 1.79 0.00", "B -0.61 -3.93 -0.16", "B -1.93 -1.81 -0.43", "N -0.59 -2.45 -0.25"]}, "run_times": ["relaxation with r²SCAN+rVV10 in our DFT code (2 atoms): 4 s on 8 vCPUs (AMD EPYC).", "starting structures, relaxed by the learned potential PET-MAD-S 1.6 (70 atoms): 67 s on 4 vCPUs (AMD EPYC).", "r²SCAN+rVV10 relaxations in our DFT code, with searches for lower electronic states, 21 runs (70 to 71 atoms): 45 to 235 s each on 16 vCPUs (AMD EPYC, Intel Xeon).", "a search for resting places and paths, by the learned potential PET-MAD-S 1.6 (71 atoms): 569 s on 8 vCPUs (AMD EPYC).", "r²SCAN+rVV10 climbing elastic band in our DFT code, with a search for lower electronic states at its top, 2 runs (71 atoms): 1,269 to 1,305 s each on 16 vCPUs (AMD EPYC, Intel Xeon).", "single points in our DFT code, with searches for lower electronic states, by r²SCAN+rVV10, rev-vdW-DF2, RPBE, 4 runs (1 to 71 atoms): 52 to 338 s each on 16 vCPUs (AMD EPYC).", "HSE06+rVV10 single point in our DFT code, started from r²SCAN+rVV10's, with searches for lower electronic states, 4 runs (1 to 71 atoms): 15 to 35 s each on one H200.", "single points in our DFT code, with searches for lower electronic states, by r²SCAN+rVV10 (70 atoms): 35 s on 16 vCPUs (AMD EPYC).", "r²SCAN+rVV10 relaxation of the solid metal in our DFT code (2 atoms): 15 s on 8 vCPUs (AMD EPYC)."]}